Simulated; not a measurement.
{"formula": "Ni3In", "space_group": "P6_3/mmc", "property": "lattice thermal conductivity", "of": {"temperature_K": 600}, "method": {"name": "the phonons' Boltzmann equation with three-phonon, four-phonon and isotope scattering but none by electrons or spins, and wave-like tunnelling between branches, on forces from r²SCAN", "program": "The DFT code, phono3py 4.13 and FourPhonon 1.3, with our own scripts for the force constants", "known_error": "In our test on six metals, against the lattice's part in published calculations that have the electrons' scattering, three came within 15% and three were about 2 to 4 times too high, and four carbides and nitrides that we checked for their high values were 4 to 9 times too high."}, "notes": ["Those differ slightly, which adds to the error of any difference between the runs, and can by itself fail a check.", "The conductivity is a mean over directions, for the perfect lattice as it is at 0 K, whether or not that survives to this temperature.", "The force constants were fitted to the forces in 40 randomly displaced supercells, without the long-range forces of Born charges, which need a gap.", "In r²SCAN the crystal has no gap, or one of under 0.1 eV. Heat that electrons carry, which is most of a good metal's, is left out, and so is their scattering of phonons. In our test, InAs, InSb and black phosphorus, whose calculated gaps are under 0.1 eV, came within 13% of their measured conductivities. Cu, TiC and θ-TaN came within 15% of the lattice's part in published calculations that have that scattering, but W was 4 times as high. Al was about 2 to 3.5 times as high as published even without it. TiN, HfN, TaC and NbC, which were checked for their high values, were 4 to 9 times as high as published lattice parts.", "The strongest bonds set the cubic forces' share, which says little of a loosely held atom.", "The carriers' medians are weighted by the heat that each mode carries, and that of the free path needn't be the product of the other two. These medians follow whichever modes still carry the heat, so more scattering can raise them.", "Branches are counted from the lowest at each wavevector.", "The phonons' mesh has 1,573 wavevectors, and a listed mode's share of the heat is that of all its equivalent wavevectors together. The modes nearest Γ also stand for the longer waves that the mesh misses, so their shares, and those of the lowest frequencies, depend on the mesh.", "Tunnelling between branches is in the conductivity, and is left out of the shares of the heat and of the medians. Tunnelling isn't calculated again for any figure in grains, with one isotope or without four-phonon scattering.", "The grains' walls are taken to scatter every phonon.", "The heat capacity and the diffusivity too are the vibrations' alone.", "The supercells' electrons are smeared by 0.2 eV, which weakens any anomaly that comes from the Fermi surface.", "Wavevectors q are in the reciprocal axes of the conventional cell."], "caution": "Some of these results are doubtful; see the notes after them.", "values": {"conductivity_W_per_m_K": 2.5, "conductivity_by_axis_W_per_m_K": {"a": 2.1, "b": 2.1, "c": 3.4}, "isotopically_pure_conductivity_W_per_m_K": 2.6, "conductivity_in_100_nm_grains_W_per_m_K": 2.2, "lattice_thermal_diffusivity_mm2_per_s": 0.79, "isochoric_heat_capacity_MJ_per_m3_K": 3.21, "heat_carriers": {"median_free_path_nm": 5.6, "median_speed_km_per_s": 2.4, "median_lifetime_ps": 2.2, "percent_of_heat_capacity_that_carries_half_the_heat": 1.7}, "frequency_below_which_heat_is_carried_cm-1": {"50%": 72, "90%": 191}, "percent_of_heat_by_frequency_cm-1": {"0 to 25": 8, "25 to 50": 29, "50 to 75": 16, "75 to 100": 11, "100 to 125": 9, "125 to 150": 6, "150 to 175": 7, "175 to 200": 7, "200 to 225": 4, "over 225": 3}, "percent_of_heat_by_branch": {"1": 18, "2": 19, "3": 26, "4": 3, "5": 5, "6": 4, "7 to 24": 25}, "modes_that_carry_the_most_heat": [{"branch": 3, "at": "q = (1/11, 0, 0)", "equivalent_wavevectors": 6, "frequency_cm-1": 33, "speed_km_per_s": 4.8, "lifetime_ps": 20, "percent_of_heat": 6.0}, {"branch": 3, "at": "q = (1/11, 0, 1/13)", "equivalent_wavevectors": 12, "frequency_cm-1": 46, "speed_km_per_s": 5.1, "lifetime_ps": 9.1, "percent_of_heat": 5.0}, {"branch": 3, "at": "q = (0, 0, 1/13)", "equivalent_wavevectors": 2, "frequency_cm-1": 35, "speed_km_per_s": 5.6, "lifetime_ps": 22, "percent_of_heat": 3.0}, {"branch": 2, "at": "q = (1/11, 0, 1/13)", "equivalent_wavevectors": 12, "frequency_cm-1": 26, "speed_km_per_s": 2.8, "lifetime_ps": 17, "percent_of_heat": 2.9}, {"branch": 2, "at": "q = (1/11, 0, 0)", "equivalent_wavevectors": 6, "frequency_cm-1": 17, "speed_km_per_s": 2.6, "lifetime_ps": 31, "percent_of_heat": 2.6}, {"branch": 1, "at": "q = (1/11, 0, 0)", "equivalent_wavevectors": 6, "frequency_cm-1": 15, "speed_km_per_s": 2.3, "lifetime_ps": 31, "percent_of_heat": 2.0}, {"branch": 1, "at": "q = (1/11, 0, 1/13)", "equivalent_wavevectors": 12, "frequency_cm-1": 22, "speed_km_per_s": 2.4, "lifetime_ps": 16, "percent_of_heat": 1.9}, {"branch": 3, "at": "q = (1/11, 0, 2/13)", "equivalent_wavevectors": 12, "frequency_cm-1": 74, "speed_km_per_s": 5.1, "lifetime_ps": 3.5, "percent_of_heat": 1.6}], "heat_capacity_weighted_anharmonic_linewidth_percent_of_frequency": 3.8, "cubic_forces_at_classical_thermal_displacements_percent_of_harmonic": 25, "four_phonon_percent_of_heat_carrying_phonons_scattering": 13, "tunnelling_percent_of_conductivity": 12}, "structure": {"cell": {"a": 5.298, "c": 4.175}, "sites": [["Ni", "6h", 0.844, 0.688, 0.25], ["In", "2c", "1/3", "2/3", 0.25]], "relaxed_in": "r²SCAN", "starting_structure": "a calculated one from the Materials Project"}, "ground_state": {"method": "r²SCAN", "program": "dft", "energy_above_hull_meV_per_atom": 51, "magnetic_order": "antiferromagnetic"}, "notes_on_the_results": {"notes": ["The forces are those of the antiferromagnetic state that was calculated, at 0 K. Its spins then have less symmetry than the crystal, so the fit averages the force constants over their domains, and misses the harmonic forces by 0.9%. Heat that the spins carry is left out, and so is their scattering of phonons. That scattering would lower the lattice's part, above all where the spins are disordered.", "The conductivity would be 15% higher without four-phonon scattering, and 1% lower in the relaxation-time approximation.", "Our own correction for the longest sound waves, which phono3py's mesh samples poorly, gives 9% of the conductivity.", "A separate calculation of its harmonic spectrum, by frozen waves, found no imaginary mode at its own wavevectors.", "The remaining notes are on the crystal's structure and ground state.", "DFT often gives a metal weak moments that the real one lacks, so this one's may not be real.", "In its magnetic order, a distortion strains the crystal by up to 0.3%, which is averaged out in the structure that is given."]}, "run_times": {"this_property": ["Drawing of randomly displaced supercells: 1 s on 4 vCPUs (AMD EPYC).", "r²SCAN single point, 43 runs (spin-polarised): from 82 s (48 atoms, 36 k-points) to 5.5 min (80 atoms, 48 k-points) on 16 vCPUs (AMD EPYC), summing to 1.9 h.", "r²SCAN single point (80 atoms, 3×3×3 k-mesh, spin-polarised): 30 min on 16 vCPUs (AMD EPYC).", "phono3py and FourPhonon, phonon Boltzmann transport with three-phonon scattering and randomly sampled four-phonon processes, after a fit of force constants to given forces (8 atoms, 1,573 three-phonon q-points): 3.9 min on 16 vCPUs (AMD EPYC).", "Together these used 39 vCPU-hours."]}}